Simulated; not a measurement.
{"formula": "AmS2O9", "space_group": "P-1", "property": "magnetic ground state among collinear orders", "method": {"name": "r²SCAN", "program": "dft", "known_error": "On compounds of Ce, Yb and the actinides in our tests, it told rightly whether a magnet has a net moment or is an antiferromagnet in 29 of 41, and gave moments to 30 of 43 that have no magnetic order."}, "notes": ["The moments are spins alone, and a site's is that within a sphere whose radius is about 0.4 of its atom's shortest bond.", "A label such as O1 counts that element's sites, in the structure's order.", "The values with spin–orbit coupling rest on a further run, with no atom moved and the spins started along c. All the others leave it out.", "Nearly all the compounds of Am from which the hull is built are copies of like elements' compounds, so a missing competing phase is likelier than usual.", "A partly filled 5f shell has several states in r²SCAN, and a calculation can end in one that is up to 0.1 eV per atom above the lowest, with another gap and another ranking of the magnetic orders. In our tests against measurement, r²SCAN bound trivalent americium too weakly, by about 0.8 eV for each Am atom, and tetravalent by 0.4. So it can make americium divalent where it really isn't.", "The moments on americium are the spins alone, without the orbital moment, which opposes the spin and is usually as large or larger. The real moments on americium, and their order, may be quite different, or they may vanish.", "r²SCAN puts the filled 5f levels of americium too high and the empty ones too low, so the real gap may be much wider than r²SCAN's, as it was by 1.5 to 2 eV in our tests of three dioxides."], "caution": "Some of these results are doubtful; see the notes after them.", "structure": {"cell": {"a": 6.4, "b": 6.807, "c": 8.044, "alpha": 88.04, "beta": 79.29, "gamma": 76.3}, "sites": [["Am", "2i", 0.2049, 0.2094, 0.2546], ["S", "2i", 0.0179, 0.7543, 0.1468], ["S", "2i", 0.4005, 0.2538, 0.6489], ["O", "2i", 0.0327, 0.7877, 0.6065], ["O", "2i", 0.0232, 0.2912, 0.0169], ["O", "2i", 0.0977, 0.5736, 0.2391], ["O", "2i", 0.1469, 0.903, 0.139], ["O", "2i", 0.212, 0.1305, 0.7422], ["O", "2i", 0.3328, 0.3197, 0.4886], ["O", "2i", 0.3964, 0.4122, 0.7609], ["O", "2i", 0.4071, 0.9132, 0.3766], ["O", "2i", 0.4428, 0.2046, 0.1161]], "relaxed_in": "r²SCAN", "starting_structure": "a guess, made by putting other elements into another crystal's structure, with its cell estimated from like compounds, by learned potentials and a fit to DFT's volumes"}, "values": {"magnetic_order": "ferromagnetic", "kind_of_order_is_decided_in_this_method": false, "net_moment_μB_per_formula_unit": 3.0, "magnetisation_T": 0.21, "site_moments_μB": {"Am": 2.53, "O1": -0.17, "O9": -0.17}, "with_spin_orbit": {"sizes_of_spin_moments_μB": {"Am": 2.37, "O": {"from": 0.0, "to": 0.15}}, "net_spin_moment_μB_per_formula_unit": 2.85}, "without_it_on_the_same_k_points": {"sizes_of_spin_moments_μB": {"Am": 2.53, "O": {"from": 0.0, "to": 0.17}}, "net_spin_moment_μB_per_formula_unit": 3.0}, "list_of_orders": [{"order": "spins opposed in all of the Am–Am pairs at 5.40 Å, all at 5.43 Å and none at 5.52 Å", "energy_meV_per_magnetic_atom": -0.1}, {"order": "spins opposed in all of the Am–Am pairs at 5.40 Å, all at 5.43 Å and all at 5.52 Å", "energy_meV_per_magnetic_atom": -0.1}, {"order": "spins opposed in none of the Am–Am pairs at 5.40 Å, all at 5.43 Å and all at 5.52 Å", "energy_meV_per_magnetic_atom": -0.1}, {"order": "spins opposed in all of the Am–Am pairs at 5.40 Å, none at 5.43 Å and none at 5.52 Å", "energy_meV_per_magnetic_atom": -0.1}, {"order": "parallel spins", "energy_meV_per_magnetic_atom": 0}]}, "ground_state": {"method": "r²SCAN", "program": "dft", "energy_above_hull_meV_per_atom": 71}, "notes_on_the_results": {"notes": ["By their coarse meshes of k-points, the list's energies can be several meV off.", "The lowest orders that were compared lie within 1 meV per magnetic atom of each other, so in this method the crystal would order only below about 10 K, if at all, unless other pairs of spins couple more strongly.", "The magnetic order is undecided, since the lowest states are too close to rank with confidence. One of them has opposed spins and no net moment, and the values are for another.", "No state is clearly lower than this one, of those found from 17 collinear starts. The list's distances and energies, per Am, are from rougher runs with fewer k-points, on the structure relaxed from parallel spins. With the full k-points, and relaxed only where that promised a gain, the best other state (spins opposed in all of the pairs at 5.40 Å, all at 5.43 Å and all at 5.52 Å) lies 0.2 meV per Am lower. That is so slight that parallel spins are shown by convention. In the rougher runs, an opposed order at +0.1 meV per Am has a gap in r²SCAN that is 0.09 eV wider than parallel spins'. The list leaves out further states, from 0.0 up."]}}